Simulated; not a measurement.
{"formula": "Cs2Sb", "space_group": "Pnma", "property": "the gap and the moments in a hybrid functional", "method": {"name": "a hybrid functional, starting from the crystal as relaxed in r²SCAN+rVV10", "program": "dft", "settings": {"hybrid": "B3LYP"}, "run_in": "B3LYP", "as_run": ["The DFT code calculated the crystal as relaxed in r²SCAN+rVV10, with no atom moved, in B3LYP, which has 20% exact exchange at every range, with parameters fitted to molecules."], "in_general": "Bands and any moments are made self-consistent in the hybrid from the ground state's magnetic order, with atoms held and without spin–orbit coupling. The less a crystal screens, the more exact exchange it needs. In our tests against 125 nonmagnetic solids' measured gaps, HSE06 was mostly nearer where PBE0 gave under 5 eV, which averaged 0.5 too wide. PBE0 was nearer above. Beyond 6.5 eV both fell short. The DFT code gives the levels and the moments, and our own scripts find the band edges among them."}, "notes": ["The DFT code calculated the crystal as relaxed in r²SCAN+rVV10, with no atom moved, in B3LYP, which has 20% exact exchange at every range, with parameters fitted to molecules."], "values": {"band_gap_by_B3LYP_in_eV": 1.27}, "structure": {"cell": {"a": 16.051, "b": 6.346, "c": 11.129}, "sites": [["Cs", "4c", 0.0048, 0.25, 0.1727], ["Cs", "4c", 0.207, 0.25, 0.9123], ["Cs", "4c", 0.255, 0.25, 0.245], ["Cs", "4c", 0.4416, 0.25, 0.918], ["Sb", "4c", 0.1665, 0.25, 0.569], ["Sb", "4c", 0.347, 0.25, 0.5959]], "relaxed_in": "r²SCAN+rVV10", "starting_structure": "a measured one from the Crystallography Open Database"}, "notes_on_the_results": {"notes": ["Band gap (B3LYP): 1.27 eV, indirect, from a point near k = (0.37, 0.26, 0) to Γ. At their nearest, the two edges' k-points lie 0.30 Å⁻¹ apart. The least direct gap is 1.39 eV, at Γ. r²SCAN+rVV10's own gap is 0.59 eV, and its least direct gap is 0.70 eV. Here k is in the reciprocal axes of the conventional cell."]}, "run_times": {"this_calculation": ["B3LYP single point (24 atoms, 4 k-points): 22 s on 32 vCPUs (AMD EPYC).", "B3LYP single point with band energies (24 atoms, 4 k-points, bands at 7 k-points): 41 s on 32 vCPUs (AMD EPYC).", "Together these used 34 vCPU-minutes."]}}